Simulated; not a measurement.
{"formula": "Ti2NbBi", "space_group": "P4/mmm", "property": "optical response and colour of a metal", "method": {"name": "r²SCAN", "program": "dft", "known_error": "In our tests on 21 metals, its reflectance near 633 nm missed the measured one by 4 percentage points in the median, but by 19 to 28 in copper, TiN and AuAl₂, and in an earlier test by 38 in VN."}, "notes": ["The spectrum is that of independent particles, without local fields or spin–orbit coupling. The free electrons' damping isn't calculated, but taken as 0.1 eV. The transitions between bands are smeared by 0.1 eV, and their lifetimes, which would smooth peaks and dips, are left out.", "A reflectance is a flat surface's at normal incidence, and the colour is that of its mirror reflection in daylight. They and ε are means over polarisations. The film is free-standing and has that mean ε, and the sunlight is AM1.5G. The sphere is far smaller than the wavelength, and a value for a range is a mean over photon energy.", "The lowest plasmon is taken as the first energy at which ε₁ rises through zero with an ε₂ under 2, or under 5 if that zero is sharp. The strongest peak of energy loss can lie far higher. Over 8 eV ε₁ often grazes zero, so the plasmon can be many eV wide, and another zero could have counted. Its energy hasn't been tested against measurement."], "caution": "The crystal's structure or ground state is in some doubt; see the notes after the results.", "values": {"unscreened_plasma_energy_of_free_electrons_eV": 3.71, "least_unscreened_plasma_energy_over_polarisations_eV": 3.63, "polarisation_of_plasmon_and_onset": "none, as they are those of the mean ε", "lowest_plasmon_eV": 18.39, "interband_onset_eV": null, "reflectance_percent": {"450 nm": 54, "550 nm": 59, "633 nm": 60, "650 nm": 60}, "permittivity_at_633_nm": {"ε1": -1.9, "ε2": 27}, "interband_ε2": {"0.5 eV": 46, "0.75 eV": 43, "1 eV": 37, "1.25 eV": 35, "1.5 eV": 36, "2 eV": 26, "3 eV": 11, "5 eV": 15}, "plasmonic_quality_−ε1/ε2_at_633_nm": 0.07, "colour_CIELAB": {"L*": 81, "a*": -1, "b*": 5, "C*": 5}, "sunlight_absorbed_by_an_opaque_piece_percent": 41, "daylight_through_a_10_nm_film_percent": 19, "width_of_hyperbolic_range_eV": 0.0, "absorption_of_a_small_sphere_in_water_um2_per_um3": {"400 to 700 nm": 16, "700 to 1350 nm": 3.9}, "mean_interband_ε2_from_800_to_2500_nm": 39}, "structure": {"cell": {"a": 4.462, "c": 3.743}, "sites": [["Ti", "2e", 0, 0.5, 0.5], ["Nb", "1a", 0, 0, 0], ["Bi", "1c", 0.5, 0.5, 0]], "relaxed_in": "r²SCAN", "starting_structure": "a calculated one from the Alexandria database"}, "ground_state": {"method": "r²SCAN", "program": "dft", "energy_above_hull_meV_per_atom": 55, "magnetic_order": "none"}, "notes_on_the_results": {"notes": ["The free electrons' plasma energy is 3.71 eV (3.6 across c and 3.9 along c). The mean ε₁ first rises through zero at 0.64 eV, but with an ε₂ of 46 that is too damped to count as a plasmon. The lowest zero that is sharp, or has little loss, is the plasmon at 18.39 eV.", "Up to 8 eV, the mean ε₂ of the transitions between bands has a local peak of 15 at 5.0 eV. It is already over 1 at 0.3 eV, the lowest energy that is looked at, so no onset is given. A clear window, in which it stays under 1 just above the plasmon, is looked for only where the plasmon lies under 5 eV.", "Between 0.5 and 5 eV, a small sphere of it in water absorbs with its most prominent peak at 3.48 eV, where its cross-section for each volume is 29 μm² per μm³ and ε is 1.4 + 10i for the polarisation that absorbs most. The sphere's plasmon needs ε₁ near −3.5 and a small ε₂.", "From 1.35 eV to 1.92 eV, ε₁ is negative for one polarisation and positive for another, and that is the widest of several such stretches. But to count as hyperbolic it has to be larger in size than ε₂ in both, and no such range is 0.05 eV wide. Within that stretch it comes nearest at 1.50 eV, where ε is 5.9 + 36i across c and −6.1 + 37i along c.", "The remaining notes are on the crystal's structure and ground state.", "Another structure of this formula, one from OQMD in space group P4/mmm too but with its atoms arranged differently, lies 36 meV per atom below the crystal."]}, "run_times": {"this_property": ["r²SCAN single point with independent-particle optics (4 atoms, 768 k-points, 384-point k-mesh for the optics, 65 bands, k·p interpolation between the k-points): 40 s on 4 vCPUs (Intel Xeon)."]}}